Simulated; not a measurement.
{"formula": "GeS", "space_group": "Pnma", "property": "point defect", "of": {"defect": "Ga on Ge's site"}, "method": {"name": "HSE06 supercell at one k-point, with the atoms held where r²SCAN+rVV10 left them after a search in PBEsol, and corrected for its size", "program": "VASP 6.6.1, with our DFT code for the band gap and the permittivities, and pydefect 0.10.1 for the correction", "known_error": "Twenty donors' levels were 0.13 eV from measured ones on average, but the eight deeper than 0.1 eV were 0.3 off and the worst 1.2."}, "notes": ["Charges from +1 to −1 were calculated, in a supercell of 48 atoms whose images lie 9.6 Å apart. There, at one mean-value k-point, away from Γ, VASP relaxed seven defect structures with PBEsol, and then, with r²SCAN+rVV10, the best at each charge that the defect held. A relaxation stops, often at its first step in the second functional, once it is predicted to gain under 4 meV more in the first or 8 meV in the second, and that gain is counted. One that runs out of steps may have up to 50 meV left. The size correction (after Kumagai and Oba) uses a static permittivity of 16 to 20 by axis.", "Only the nearest neighbours are listed, so longer bonds may be left out.", "The remaining notes are on the crystal's structure and ground state.", "The gap in r²SCAN+rVV10 is typically 20 to 30% too narrow, by our tests."], "caution": "Some of these results are doubtful; see the notes after them.", "values": {"host_band_gap_eV": 1.69, "stable_charges": [1, 0, -1], "transition_levels": [{"charges": "+1/0", "above_valence_band_eV": 0.45, "below_conduction_band_eV": 1.24}, {"charges": "0/-1", "above_valence_band_eV": 0.69, "below_conduction_band_eV": 1.0}]}, "structure": {"cell": {"a": 10.573, "b": 3.605, "c": 4.424}, "sites": [["Ge", "4c", 0.1244, 0.25, 0.1302], ["S", "4c", 0.3476, 0.25, 0.9902]], "relaxed_in": "r²SCAN+rVV10", "starting_structure": "a measured one from the Crystallography Open Database"}, "ground_state": {"method": "r²SCAN+rVV10", "program": "our DFT code", "energy_above_hull_meV_per_atom": 20, "magnetic_order": "none"}, "notes_on_the_results": {"notes": ["VASP then ran HSE06 on three of the defect's structures and on the perfect cell, with the atoms held. Those are the states that were stable in r²SCAN or might become so, and the hybrid hasn't tested any other charge. The valence-band top is the perfect cell's highest level, moved by r²SCAN's step from its k-point to the true top, and the gap of 1.7 eV is HSE06's by our DFT code.", "As the Fermi level rises through the gap, the defect's charge goes from +1 to 0, then −1. (+1/0) lies 0.45 eV above the valence-band top and 1.24 eV below the conduction-band bottom. (0/−1) lies 0.69 eV above the valence-band top and 1.00 eV below the conduction-band bottom.", "Counting from the valence-band top, the study from r²SCAN+rVV10's energies, in the same gap, has (+1/0) at 0.34 eV; (0/−1) at 0.64 eV.", "At a charge of −1, it has 3 S at 2.56 Å and 2 Ge at 3.08 Å, where Ge had 3 S at 2.43 Å. At a charge of 0, with one unpaired electron and 38% of the atoms' spin on one Ga, it has 3 S at 2.42 Å, where Ge had 3 S at 2.43 Å. At a charge of +1, it has 3 S at 2.29 to 2.33 Å, where Ge had 3 S at 2.43 Å, and lies 0.3 Å off the site.", "The charge 0 is stable by only 0.12 eV, which is within this method's error, so it may not be stable at all."]}, "run_times": {"this_property": ["Our DFT code, r²SCAN single point, 2 runs (8 atoms): 4 s (60 k-points) and 7 s (240 k-points) on 4 vCPUs (AMD EPYC).", "Our DFT code, r²SCAN single point with band energies, 3 runs (8 atoms): from 4 s (60 k-points, bands at 14 k-points) to 10 s (60 k-points, bands at 100 k-points) on 4 vCPUs (AMD EPYC), summing to 21 s.", "Our DFT code, HSE06 single point with band energies (8 atoms, 96 k-points, bands at 3 k-points): 56 s on 16 vCPUs (AMD EPYC).", "Our DFT code, r²SCAN DFPT Γ-point phonons, permittivity and Born charges with their ground state (8 atoms, 120 k-points, 576-point k-mesh for the density and further k-points of its own for the field's response): 55 s on 16 vCPUs (AMD EPYC).", "pydefect, finite-size charge corrections, 8 runs: 2 to 3 s each on 4 vCPUs, summing to 18 s.", "Its runs, timed or not, include those on the perfect crystal, and the semilocal search for the defect's structures."]}}